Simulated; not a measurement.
{"formula": "Y4AuC2Bi", "space_group": "P-6m2", "property": "magnetic moments under pressure", "method": {"name": "r²SCAN, from cells of slightly less and more volume with the shape and atoms relaxed, at 0 K", "program": "dft", "known_error": "In our tests of r²SCAN on three strongly magnetic metals, the net moment's fall with pressure was within 12% of the measured one in two of them, but three times too small in YFe₂, and in 29 crystals whose d ln m/d ln V was 1 or more, another meta-GGA found no magnetic order in half, and typically differed by a factor of two in the rest."}, "notes": ["The values leave out spin–orbit coupling."], "caution": "The crystal's structure or ground state is in some doubt; see the notes after the results.", "values": {"log_moment_slope_with_log_volume": 2.6, "hydrostatic_bulk_modulus_GPa": 85.5}, "structure": {"cell": {"a": 3.686, "c": 14.798}, "sites": [["Y", "2g", 0, 0, 0.3247], ["Y", "2h", "1/3", "2/3", 0.1455], ["Au", "1a", 0, 0, 0], ["C", "2i", "2/3", "1/3", 0.2393], ["Bi", "1d", "1/3", "2/3", 0.5]], "relaxed_in": "r²SCAN", "starting_structure": "a calculated one from the Open Quantum Materials Database"}, "ground_state": {"method": "r²SCAN", "program": "dft", "energy_above_hull_meV_per_atom": 70, "magnetic_order": "ferromagnetic", "kind_of_order_is_decided_in_this_method": false}, "notes_on_the_results": {"notes": ["With 2% less and more volume (steps of 0.02 in ln V), and the shape and atoms relaxed, in the same magnetic order, the pressure changes by +1.78 and −1.64 GPa, which is a bulk modulus of 85.5 GPa. Each 1% of volume changes a by 0.31% and c by 0.38%.", "The integral of the spin density's size, which is 0.12 μB per atom, changes by −6.26% when squeezed and by +4.14% when stretched, so d ln m/d ln V is 2.60. The net moment changes by −0.056 and +0.039 μB per formula unit.", "The remaining notes are on the crystal's structure and ground state.", "The magnetic order is undecided, since a rougher run with opposed spins, which are slight within the atomic spheres, ended near or below parallel spins and wasn't followed up. DFT often gives a metal weak moments that the real one lacks, so this one's may not be real."]}, "run_times": {"this_property": ["r²SCAN relaxation in a fixed cell, 5 runs (8 atoms, 784 k-points, spin-polarised): from 15 s (2 steps) to 59 s (4 steps) on 16 vCPUs, summing to 3.0 min."]}}